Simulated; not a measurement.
{"series": "CHCHCHCH* → CHCHCH* + CH*, on the clean faces of conductors", "what_changes": "the face", "about": "These values are gathered from the members' own records, and the series may have further members that aren't given here. A pair of members is compared in the methods that have both. The methods disagree on it if two put it in opposite orders, each by more than any stated margin, and it's otherwise too close to tell if one is within that margin. Signs are counted likewise. A percentage is null where the mean size is within the margin. Agreement between methods doesn't show that they're right.", "quantities": [{"quantity": "the reaction's energy, in eV", "methods_and_checks": ["Plane-wave PAW DFT. rev-vdW-DF2 made the structures and vibrations, from starts that learned potentials proposed, and r²SCAN+rVV10, optB88-vdW and RPBE are single points on those structures. optB88-vdW is close kin to rev-vdW-DF2, so their agreement shows little, and RPBE has no dispersion, so it binds large fragments too weakly. A star marks what is adsorbed. Each fragment is alone in its cell on a clean face, where a film that grows is crowded and rough. Energies are electronic, with no zero-point energy unless they say so. Against 9 binding energies of H, O and small molecules on Ru, Rh and Ir, derived from measurements, the mean absolute error was 0.33 eV (29% of the mean size) in rev-vdW-DF2, 0.49 (43%) in r²SCAN+rVV10, 0.33 (29%) in optB88-vdW and 0.29 (25%) in RPBE. In rev-vdW-DF2, all of them were too strong. RPBE's error is mostly that of NH₃ and two alkanes, which it binds too weakly or not at all. In rev-vdW-DF2, 7 differences between them of over 0.2 eV (0.61 on average) were 25% off, and 100% had the right sign. So rev-vdW-DF2 missed our pass mark (0.2 eV and 25%, with differences under 50% off and 85% right in sign). Trends between faces are barely tested. No measured case had a halogen, a precursor or a large ligand, or was on Mo or a compound."], "members": [{"member": "Ni₂Al₃(10-11)", "rev-vdW-DF2": -1.38, "r²SCAN+rVV10": -1.69, "optB88-vdW": -1.41, "RPBE": -1.26}, {"member": "TiN(100)", "rev-vdW-DF2": 1.41, "r²SCAN+rVV10": 1.39, "optB88-vdW": 1.45, "RPBE": 1.69}, {"member": "θ-CuAl₂(001)", "rev-vdW-DF2": -0.6, "r²SCAN+rVV10": -0.69, "optB88-vdW": -0.73, "RPBE": -0.67}], "agreement": {"margin": 0.05, "all methods but RPBE": {"on_each_member's_sign": {"agree": 3, "disagree": 0}, "on_each_pair's_order": {"agree": 3, "disagree": 0}}, "all methods": {"on_each_member's_sign": {"agree": 3, "disagree": 0}, "on_each_pair's_order": {"agree": 3, "disagree": 0}}, "r²SCAN+rVV10 against rev-vdW-DF2": {"on_each_member's_sign": {"agree": 3, "disagree": 0}, "on_each_pair's_order": {"agree": 3, "disagree": 0}, "mean_difference": -0.14, "mean_absolute_difference_as_percent_of_the_mean_size": 12.4, "mean_absolute_difference_in_changes_between_members_as_percent_of_their_mean_size": 10.4}, "optB88-vdW against rev-vdW-DF2": {"on_each_member's_sign": {"agree": 3, "disagree": 0}, "on_each_pair's_order": {"agree": 3, "disagree": 0}, "mean_difference": -0.04, "mean_absolute_difference_as_percent_of_the_mean_size": 5.9, "mean_absolute_difference_in_changes_between_members_as_percent_of_their_mean_size": 6.1}, "RPBE against rev-vdW-DF2": {"on_each_member's_sign": {"agree": 3, "disagree": 0}, "on_each_pair's_order": {"agree": 3, "disagree": 0}, "mean_difference": 0.11, "mean_absolute_difference_as_percent_of_the_mean_size": 13.9, "mean_absolute_difference_in_changes_between_members_as_percent_of_their_mean_size": 12.5}}}, {"quantity": "the barrier, as the rise from the reactants to the highest of them, the top and the products, in eV", "methods_and_checks": ["Plane-wave PAW DFT. rev-vdW-DF2 made the structures and vibrations, from starts that learned potentials proposed, and r²SCAN+rVV10, optB88-vdW and RPBE are single points on those structures. optB88-vdW is close kin to rev-vdW-DF2, so their agreement shows little, and RPBE has no dispersion, so it binds large fragments too weakly. A star marks what is adsorbed. Each fragment is alone in its cell on a clean face, where a film that grows is crowded and rough. Energies are electronic, with no zero-point energy unless they say so. Against 15 barriers of small molecules on Ru, Rh, Ir and NiAl, derived from measurements (three are those of functionals that match molecular beams, one of them RPBE), the mean absolute error was 0.41 eV (46% of the mean size) in rev-vdW-DF2, 0.50 (55%) in r²SCAN+rVV10, 0.35 (39%) in optB88-vdW and 0.16 (18%) in RPBE. On average rev-vdW-DF2 put the 7 from the gas 0.56 eV (77%) too low, the 5 splittings on the surface 0.29 eV (31%) too low and the 3 recombinations 0.28 eV (22%) too high. In rev-vdW-DF2, 29 differences between them of over 0.2 eV (0.87 on average) were 58% off, and 86% had the right sign. So rev-vdW-DF2 missed our pass mark (0.2 eV and 25%, with differences under 50% off and 85% right in sign). RPBE met it. Trends between faces are barely tested. No measured case had a halogen, a precursor or a large ligand, or was on Mo or a silicide."], "members": [{"member": "Ni₂Al₃(10-11)", "rev-vdW-DF2": 0.9, "r²SCAN+rVV10": 0.87, "optB88-vdW": 0.91, "RPBE": 0.98}, {"member": "TiN(100)", "rev-vdW-DF2": 1.74, "r²SCAN+rVV10": 1.97, "optB88-vdW": 1.98, "RPBE": 2.4}, {"member": "θ-CuAl₂(001)", "rev-vdW-DF2": 1.09, "r²SCAN+rVV10": 0.94, "optB88-vdW": 1.09, "RPBE": 1.12}], "agreement": {"margin": 0.05, "all methods but RPBE": {"on_each_member's_sign": {"agree": 3, "disagree": 0}, "on_each_pair's_order": {"agree": 3, "disagree": 0}}, "all methods": {"on_each_member's_sign": {"agree": 3, "disagree": 0}, "on_each_pair's_order": {"agree": 3, "disagree": 0}}, "r²SCAN+rVV10 against rev-vdW-DF2": {"on_each_member's_sign": {"agree": 3, "disagree": 0}, "on_each_pair's_order": {"agree": 3, "disagree": 0}, "mean_difference": 0.0167, "mean_absolute_difference_as_percent_of_the_mean_size": 11.0, "mean_absolute_difference_in_changes_between_members_as_percent_of_their_mean_size": 45.2}, "optB88-vdW against rev-vdW-DF2": {"on_each_member's_sign": {"agree": 3, "disagree": 0}, "on_each_pair's_order": {"agree": 3, "disagree": 0}, "mean_difference": 0.0833, "mean_absolute_difference_as_percent_of_the_mean_size": 6.7, "mean_absolute_difference_in_changes_between_members_as_percent_of_their_mean_size": 28.6}, "RPBE against rev-vdW-DF2": {"on_each_member's_sign": {"agree": 3, "disagree": 0}, "on_each_pair's_order": {"agree": 3, "disagree": 0}, "mean_difference": 0.257, "mean_absolute_difference_as_percent_of_the_mean_size": 20.6, "mean_absolute_difference_in_changes_between_members_as_percent_of_their_mean_size": 75.0}}}]}